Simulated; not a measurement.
{"formula": "Ge2As2O7", "space_group": "P-1", "property": "effective masses", "method": {"name": "r²SCAN without spin–orbit coupling or phonons, as the bare bands' conductivity masses, averaged over each edge's carriers at 300 K", "program": "The DFT code and BoltzTraP2 26.3.1", "known_error": "We have no test on bands as narrow as its holes', whose masses depend strongly on the functional, and whose real carriers often hop as small polarons, while in our tests the electrons' masses of 12 semiconductors were 8% off HSE06's."}, "notes": ["A carrier's mass is the harmonic mean over directions.", "The distance to the next band is the least at one k-point, among the states within 0.1 eV of the edge.", "A density-of-states mass gives the effective density of states at 300 K, and can lie under the conductivity mass where a band isn't parabolic.", "Values are capped at 50 mₑ. A heavier mass is only rough, and the interpolation's noise can make it far too light.", "Coordinates of k are in the reciprocal axes of the conventional cell.", "The remaining notes are on the crystal's structure and ground state.", "The gap in r²SCAN is typically 20 to 30% too narrow, by our tests."], "caution": "Some of these results are doubtful; see the notes after them.", "values": {"electron_mass_mₑ": 1.6, "electron_masses_by_direction_mₑ": {"at 4° from [101]": 1.1, "at 26° from the normal to the bc plane": 1.5, "at 5° from b": 4.0}, "electron_density_of_states_mass_mₑ": 2.4, "effective_density_of_conduction_states_at_300_K_per_cm3": 9.3e+19, "conduction_bottom_at": "near k = (0.49, 0.26, 0.55)", "distance_to_the_next_conduction_band_eV": 0.08, "hole_mass_mₑ": 37, "hole_masses_by_direction_mₑ": {"at 5° from b": 21, "at 4° from c": 42, "at 4° from the normal to the bc plane": "over 50"}, "hole_density_of_states_mass_mₑ": 15, "effective_density_of_valence_states_at_300_K_per_cm3": 1.5e+21, "valence_top_at": "near k = (0.26, 0.43, 0.35)", "distance_to_the_next_valence_band_eV": 0.0}, "structure": {"cell": {"a": 7.208, "b": 7.576, "c": 13.385, "alpha": 85.92, "beta": 80.72, "gamma": 80.21}, "sites": [["Ge", "2i", 0.0601, 0.4609, 0.1354], ["Ge", "2i", 0.2482, 0.8084, 0.6025], ["Ge", "2i", 0.2961, 0.9676, 0.7953], ["Ge", "2i", 0.332, 0.6142, 0.3979], ["As", "2i", 0.0765, 0.2085, 0.6442], ["As", "2i", 0.0848, 0.7982, 0.9955], ["As", "2i", 0.19, 0.2698, 0.334], ["As", "2i", 0.4097, 0.3606, 0.8186], ["O", "2i", 0.051, 0.2468, 0.0975], ["O", "2i", 0.0753, 0.0673, 0.7602], ["O", "2i", 0.0651, 0.6845, 0.647], ["O", "2i", 0.1553, 0.3991, 0.8257], ["O", "2i", 0.1683, 0.0289, 0.5594], ["O", "2i", 0.1701, 0.7944, 0.3555], ["O", "2i", 0.2088, 0.4334, 0.2283], ["O", "2i", 0.1786, 0.5726, 0.0299], ["O", "2i", 0.2227, 0.422, 0.4232], ["O", "2i", 0.2889, 0.8368, 0.909], ["O", "2i", 0.3973, 0.686, 0.507], ["O", "2i", 0.3911, 0.8193, 0.6971], ["O", "2i", 0.4435, 0.1228, 0.8075], ["O", "2i", 0.4539, 0.417, 0.6862]], "relaxed_in": "r²SCAN", "starting_structure": "a calculated one from the Alexandria database"}, "ground_state": {"method": "r²SCAN", "program": "dft", "energy_above_hull_meV_per_atom": 76, "magnetic_order": "none"}, "notes_on_the_results": {"notes": ["Holes, whose edge lies at a point near k = (0.26, 0.43, 0.35): 21.0 mₑ at 5° from b, 41.5 at 4° from c and 100 at 4° from the normal to the bc plane, with a harmonic mean of 36.8. Their density-of-states mass, with all bands and valleys, is 15.3 mₑ. At the edge's own wavevector, the next band lies 0.08 eV lower. Among the states within 0.1 eV of the edge, that vertical distance falls to zero.", "HSE06 puts the valence top at zone-boundary point k = (0, 0, 0.5), so the holes' masses may differ from these.", "A check of the slopes at some points suggests that the interpolation makes the holes about 8% too heavy."]}, "run_times": {"this_property": ["r²SCAN single point with band energies, 6 runs (44 atoms, 18 k-points): from 12 s (bands at 2 k-points) to 4.8 min (bands at 320 k-points) on 16 vCPUs, summing to 10 min.", "BoltzTraP2, band interpolation and Boltzmann transport (44 atoms, 11 bands, 558 irreducible k-points): 8 s on 4 vCPUs (AMD EPYC).", "Together these used 2.7 vCPU-hours."]}}